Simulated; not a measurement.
{"formula": "La5Ni2Sb", "space_group": "I4/mcm", "property": "Mössbauer parameters", "of": {"nucleus": "121Sb"}, "method": {"name": "r²SCAN", "program": "dft", "known_error": "These runs use the DFT code's usual PAW data, as the ground state did."}, "notes": ["The parameters are for atoms at rest. Velocities are for the γ ray of 37.13 keV. The coupling is eQVzz, for the ground level's tabulated quadrupole moment Q of −543 mb (Stone, IAEA, INDC(NDS)-0833, 2021).", "The hyperfine field rests on the calculated magnetic order, leaves out its orbital and dipolar parts, and isn't given as a value. At Sb in Pd₂MnSb it was 15% too large (Phys. Rev. C 13, OSTI 7362589).", "Spin–orbit coupling is left out, which can move the gradients at and beside Sb. In our tests it moved some heavy elements' by next to nothing, and Bi's in Bi₂Se₃ by over half.", "The gradients are those of the magnetic state, whose order, uneven filling of the orbitals or slight distortion can give a site a gradient or an asymmetry that the structure's symmetry forbids."], "caution": "The crystal's structure or ground state is in some doubt; see the notes after the results.", "values": {"sites": {"Sb": {"isomer_shift_mm_per_s": 1.41, "quadrupole_coupling_mm_per_s": 0.92, "Vzz_1e21_V_per_m2": -2.11, "asymmetry": 0, "Vzz_axis": "along c (towards a neighbouring La)", "contact_hyperfine_field_T": null}}}, "structure": {"cell": {"a": 8.133, "c": 13.724}, "sites": [["La", "4c", 0, 0, 0], ["La", "16l", 0.1545, 0.6545, 0.1358], ["Ni", "8h", 0.366, 0.866, 0], ["Sb", "4a", 0, 0, 0.25]], "relaxed_in": "r²SCAN", "starting_structure": "a calculated one from the Alexandria database"}, "ground_state": {"method": "r²SCAN", "program": "dft", "energy_above_hull_meV_per_atom": 43, "magnetic_order": "ferromagnetic"}, "notes_on_the_results": {"notes": ["At Sb the calculation gives a contact hyperfine field of −3.4 T, counted as positive along the crystal's net spin moment.", "By Löwdin's projections in the DFT code, Sb's valence shell holds 1.52 s and 3.80 p electrons, of which the p orbital along the axis of Vzz holds 1.27 electrons, and the two across it 1.27 each on average. These counts move charge from anions to cations, so they compare only between sites with like neighbours, and to about 0.03 electron. In our tests an imbalance of under 0.2 electron followed the gradient poorly. In a few test crystals an s electron was worth about −19 mm/s of shift, and a p electron +1.", "The isomer shift is against InSb, from the density at the nucleus by a straight line that is fitted to the measured shifts of 16 sites. How well it ranks similar crystals hasn't been tested.", "The remaining notes are on the crystal's structure and ground state.", "DFT often gives a metal weak moments that the real one lacks, so this one's may not be real."]}, "run_times": {"this_property": ["r²SCAN single point with electric field gradients (16 atoms, 432 k-points, spin-polarised): 2.3 min on 16 vCPUs (Intel Xeon).", "r²SCAN single point with electric field gradients on a coarser k-mesh as a check (16 atoms, 200 k-points, spin-polarised): 11 min on 4 vCPUs (Intel Xeon).", "r²SCAN single point, 2 runs (16 atoms, 200 k-points, spin-polarised): 58 to 85 s each on 16 vCPUs.", "Together these used 2.0 vCPU-hours."]}}